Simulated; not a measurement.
{"title": "Dissociative adsorption, on bare Cu(111): WCl₅ dissociates at its bond to Cl", "sort": "dissociative adsorption", "process": "Steps of this sort occur in chemical vapour and atomic layer deposition. These molecules and this surface are one of many combinations that were calculated for comparison, and need not be a working process.", "equation": "WCl₅ → WCl₄* + Cl*", "notation": "A star marks what is bound to the surface.", "surface": "bare Cu(111)", "molecules": ["WCl₅, tungsten pentachloride"], "series": [{"series": "on several surfaces: WCl₅ dissociates at its bond to Cl", "what_changes": "the surface", "here": "bare Cu(111)"}, {"series": "on bare Cu(111): MCl₅ dissociates at its bond to Cl", "what_changes": "the central atom M", "here": "W"}, {"series": "on bare Cu(111): WCl₅ loses one Cl after another, the first as it arrives from the gas", "what_changes": "the number of ligands already lost", "here": 0}], "method": {"slab": "The slab was cut from the bulk crystal, with 4 atomic layers. The lowest 2 are held at the bulk's places. The cell has r²SCAN+rVV10's own lattice constants. For this record DFT relaxed all but the 32 held atoms of the slab's 64 (Cu₆₄), in a periodic cell of 10.07 by 10.07 Å at 120° (0.88 nm²) that is 22.5 Å high.", "dft": "Plane-wave PAW DFT in our DFT code, with a cutoff of 510 eV (around which the plane waves fade out), a 4×4 mesh of k-points shifted from Γ by 0.5 and 0.5 of a step, Gaussian smearing of 0.2 eV and a dipole correction. Each gas is one molecule in a box, at the same cutoff. Structures were converged on r²SCAN+rVV10's own forces, to 0.03 eV/Å unless a doubt says otherwise, by our optimiser, in which a learned potential only chooses the next point. Each energy is then a single point with a search for lower electronic states, magnetic ones included. The values in rev-vdW-DF2 and RPBE are such single points on r²SCAN+rVV10's structures, and not those methods' own minima or saddles. RPBE has no dispersion term, so can put a state that dispersion binds, as it does a large adsorbed molecule, far too high.", "search": "Paths were searched with the potential PET-MAD (PET-MAD-S 1.6, learned from r²SCAN without spin), with D3(BJ) added. From 6 choices of reacting atoms it relaxed 224 poses with the bonds half made, tried to climb from 32 of them to saddles, and drove the bonds from 20 other starts, and found 45 paths, repeats included. The choices were of these sorts: over one Cu atom; with the molecule's W brought to a Cu atom bonded to nine Cu, and its Cl to a Cu atom bonded to nine Cu; with only the ligand brought to a Cu atom bonded to nine Cu. A second learned potential made 178 further searches for saddles and relaxed 200 poses of the adsorbed gas. 10 of the lowest paths were then tried in DFT. The record gives one that runs downhill from the gas if there is one, and otherwise the lowest, preferring those without side reactions. Each saddle has a negative curvature in DFT, and was followed down on both sides. A lower path, or another reaction altogether, may exist. Any barrier between the gas and the path's start wasn't searched for in DFT.", "zero_point_terms": "They are harmonic, from the vibrations of 7 atoms at and around the reacting bonds, with all the others held. Each is for r²SCAN+rVV10's own states, and needn't suit a method whose value is between others."}, "known_errors": ["This sort of step missed our check against measurements. Against 10 barriers from the gas to the dissociation of H₂, CH₄ and NH₃ on elemental metals, derived from experiments, r²SCAN+rVV10 was off by 0.34 eV on average (55% of their mean size), and too low in 9. Of 24 differences over 0.3 eV between those cases, r²SCAN+rVV10 had the right sign in 24, and was off by 0.26 eV (35%) on average. Most of the references are for a rigid face, where ours relaxes. That of H₂ on Ru is on the way in from the gas, where ours is a later saddle. No precursor was checked.", "In 97 random steps of this kind, searched with one potential, a second search with twice the tries found a path more than 0.1 eV lower, or one with no barrier, in 16, where barriers averaged 0.9 eV. Three slower ones hadn't ended, and neither search can find a mechanism that wasn't among its routes.", "On our structures, mostly of non-metals, VASP's single points repeated 133 of r²SCAN+rVV10's barriers to 0.008 eV on average (1% of their mean size), and 159 reaction energies to 0.012 eV (1%). A finer k-mesh moved such values by under 0.01 eV on average (under 1%), and by 0.17 eV at most.", "Energies are electronic ones, extrapolated to no smearing, with no zero-point, thermal or entropy terms and no spin–orbit coupling. They hold for this slab and coverage, and the slab's size wasn't varied for this case."], "reacting_bonds": {"site_and_mechanism": "with only the ligand brought to a Cu atom bonded to nine Cu", "bonds_to_break": ["W65–Cl67"], "pairs_that_the_search_drew_together": ["Cl67–Cu60"]}, "outcome": "One saddle was found on the path.", "values": [{"quantity": "barrier", "definition": "The energy of the saddle less that of the path's start.", "eV": {"r²SCAN+rVV10": 0.22, "rev-vdW-DF2": 0.24, "RPBE": 0.21}, "agreement": "The slab's 2 methods with dispersion span 0.02 eV, or 9% of r²SCAN+rVV10's value.", "zero_point_term_to_add_eV": {"r²SCAN+rVV10": -0.01}}, {"quantity": "saddle's energy from the gas", "definition": "The energy of the saddle less that of the reactants apart. It's negative where the saddle lies below the gas's level.", "eV": {"r²SCAN+rVV10": -2.59, "rev-vdW-DF2": -1.67, "RPBE": 0.2}, "agreement": "The slab's 2 methods with dispersion agree on the sign, and span 0.92 eV, or 36% of r²SCAN+rVV10's value. RPBE, without dispersion, has the opposite sign to r²SCAN+rVV10.", "zero_point_term_to_add_eV": {"r²SCAN+rVV10": -0.01}}, {"quantity": "reverse barrier", "definition": "The energy of the saddle less that of the path's end.", "eV": {"r²SCAN+rVV10": 0.26, "rev-vdW-DF2": 0.35, "RPBE": 0.24}, "agreement": "The slab's 2 methods with dispersion span 0.09 eV, or 35% of r²SCAN+rVV10's value.", "zero_point_term_to_add_eV": {"r²SCAN+rVV10": -0.01}}, {"quantity": "adsorption energy", "definition": "The energy of the path's start less that of the reactants apart. It's negative where the gas binds, before it reacts. Only places near the reacting sites were searched.", "eV": {"r²SCAN+rVV10": -2.81, "rev-vdW-DF2": -1.91, "RPBE": -0.01}, "agreement": "The slab's 2 methods with dispersion agree on the sign, and span 0.90 eV, or 32% of r²SCAN+rVV10's value.", "zero_point_term_to_add_eV": {"r²SCAN+rVV10": 0.0}}, {"quantity": "reaction energy", "definition": "The energy of the path's end less that of the reactants apart. It's negative where the step releases energy. The product is the minimum in which this path ends, and may not be the lowest.", "eV": {"r²SCAN+rVV10": -2.85, "rev-vdW-DF2": -2.02, "RPBE": -0.04}, "agreement": "The slab's 2 methods with dispersion agree on the sign, and span 0.83 eV, or 29% of r²SCAN+rVV10's value. RPBE, without dispersion, has the same sign as r²SCAN+rVV10.", "zero_point_term_to_add_eV": {"r²SCAN+rVV10": 0.0}}, {"quantity": "reaction energy to the lowest product found", "definition": "The same equation's energy, to the lowest product of a separate search over sites and conformers, which a learned potential proposed and DFT relaxed. No path to that product was calculated. This case's series take this value. Its route or site, before it relaxed: over one Cu atom. In it W65 is bonded to Cu54, Cl70, Cl69, Cl66, Cl68, Cu59 and Cu55; Cl67 is bonded to Cu60, Cu61 and Cu57.", "eV": {"r²SCAN+rVV10": -3.12, "rev-vdW-DF2": -2.21, "RPBE": -0.13}, "agreement": "The slab's 2 methods with dispersion agree on the sign, and span 0.91 eV, or 29% of r²SCAN+rVV10's value. RPBE, without dispersion, has the same sign as r²SCAN+rVV10."}], "rate_constants": {"about": "log₁₀ of rates in s⁻¹ over one saddle at one site, by harmonic transition-state theory. Each takes its method's energies, and r²SCAN+rVV10's quantum vibrations of the atoms that the zero-point terms cover, with those under 50 cm⁻¹ raised to that. The spread is that of the methods with dispersion. It isn't the whole error, since tunnelling, other paths, anharmonic motion and the other atoms' entropy are left out. None is given where a barrier is too low for the theory, or from a molecule that the method binds by under 3kT. They haven't been checked against measurements, and aren't rates of growth or etching.", "tables": [{"of": "From the path's start over the saddle. The molecule can desorb instead, so this doesn't rank gases by how readily they react.", "rates": [{"celsius": 100, "log10_per_second": {"r²SCAN+rVV10": 9.6, "rev-vdW-DF2": 9.5, "RPBE": null}, "spread_in_decades": 0.1}, {"celsius": 200, "log10_per_second": {"r²SCAN+rVV10": 10.3, "rev-vdW-DF2": 10.1, "RPBE": null}, "spread_in_decades": 0.2}, {"celsius": 300, "log10_per_second": {"r²SCAN+rVV10": 10.7, "rev-vdW-DF2": 10.6, "RPBE": null}, "spread_in_decades": 0.1}, {"celsius": 400, "log10_per_second": {"r²SCAN+rVV10": 11.0, "rev-vdW-DF2": 10.9, "RPBE": null}, "spread_in_decades": 0.1}]}, {"of": "Backwards from the path's end over the saddle.", "rates": [{"celsius": 100, "log10_per_second": {"r²SCAN+rVV10": 8.9, "rev-vdW-DF2": 7.7, "RPBE": 9.2}, "spread_in_decades": 1.2}, {"celsius": 200, "log10_per_second": {"r²SCAN+rVV10": 9.7, "rev-vdW-DF2": 8.7, "RPBE": 9.9}, "spread_in_decades": 1.0}, {"celsius": 300, "log10_per_second": {"r²SCAN+rVV10": 10.1, "rev-vdW-DF2": 9.3, "RPBE": 10.3}, "spread_in_decades": 0.8}, {"celsius": 400, "log10_per_second": {"r²SCAN+rVV10": 10.5, "rev-vdW-DF2": 9.8, "RPBE": 10.6}, "spread_in_decades": 0.7}]}]}, "states": {"about": "All of these are r²SCAN+rVV10's, unless a key names another method. An atom's number is its place in the cell, and a bonded neighbour is any atom within about 1.3 times the sum of the covalent radii, which at a saddle can be a mere contact. Energies count from the surface before the step, with any arriving gas far away. An imaginary wavenumber is from DFT's curvature along a direction that the optimiser's model gave, so its size is a lower limit. Atoms' moments are Hirshfeld's. Where a molecule has no bound empty level, its LUMO is a state of its box. A d band's centre is taken from 10 eV below the Fermi level to 5 eV above. The dipole is the whole cell's, and is positive where its positive end is on top.", "in_order": [{"state": "the surface before the step", "is": "a minimum", "bonded_neighbours_Å": {"Cu60": "9 Cu at 2.50 to 2.52"}, "bader_charges_e": {"Cu60": -0.03}, "work_function_eV": 4.93, "d_band_centres_from_the_fermi_level_eV": {"Cu60": -2.64}, "dipole_e_Å": 0.0}, {"state": "the arriving gas", "is": "a molecule of WCl₅", "lengths_Å": {"W65–Cl67": 2.24}, "bonded_neighbours_Å": {"W65": "Cl70 2.23, Cl69 2.23, Cl67 2.24, Cl68 2.31, Cl66 2.31", "Cl67": "W65 2.24"}, "bader_charges_e": {"W65": 2.25, "Cl67": -0.43}, "moments_muB": {"molecule": 1.0, "W65": 0.74}, "homo_lumo_gap_eV": {"r²SCAN+rVV10": 0.53}}, {"state": "the path's start", "is": "a minimum", "energy_eV": -2.81, "lengths_Å": {"W65–Cl67": 2.51, "Cl67–Cu60": 2.43}, "bonded_neighbours_Å": {"Cu60": "Cl67 2.43, 9 Cu at 2.50 to 2.56", "W65": "Cl69 2.31, Cl70 2.40, Cl68 2.40, Cl66 2.51, Cl67 2.51, Cu64 2.53, Cu49 2.88, Cu61 2.89", "Cl67": "Cu60 2.43, Cu59 2.46, W65 2.51"}, "bader_charges_e": {"Cu60": 0.14, "W65": 1.67, "Cl67": -0.56, "sum over the atoms from the gas": -1.04}, "moments_muB": {"cell": 2.39, "Cu60": 0.01, "W65": 1.8, "Cl67": 0.07}, "work_function_eV": 5.71, "dipole_e_Å": -0.36, "other_bonds_since_the_reactants": "Cu49–W65, Cu49–Cl70, Cu52–Cl66, Cu59–Cl67, Cu61–W65, Cu61–Cl68, Cu63–Cl66 and Cu64–W65 formed"}, {"state": "the saddle", "is": "a saddle", "energy_eV": -2.59, "lengths_Å": {"W65–Cl67": 3.2, "Cl67–Cu60": 2.39}, "imaginary_wavenumber_per_cm": 73, "bonded_neighbours_Å": {"Cu60": "Cl67 2.39, 9 Cu at 2.50 to 2.58", "W65": "Cl69 2.29, Cl70 2.32, Cl68 2.40, Cl66 2.51, Cu64 2.48, Cu61 2.92, Cu49 2.95", "Cl67": "Cu59 2.38, Cu60 2.39, Cu55 2.45"}, "bader_charges_e": {"Cu60": 0.15, "W65": 1.61, "Cl67": -0.56, "sum over the atoms from the gas": -1.08}, "moments_muB": {"cell": 2.23, "Cu60": 0.01, "W65": 1.71, "Cl67": 0.01}, "work_function_eV": 5.48, "dipole_e_Å": -0.25, "other_bonds_since_the_reactants": "Cu49–W65, Cu49–Cl70, Cu52–Cl66, Cu55–Cl67, Cu59–Cl67, Cu61–W65, Cu61–Cl68, Cu63–Cl66 and 1 more formed"}, {"state": "the path's end", "is": "a minimum", "energy_eV": -2.85, "lengths_Å": {"W65–Cl67": 4.21, "Cl67–Cu60": 2.42}, "bonded_neighbours_Å": {"Cu60": "Cl67 2.42, 9 Cu at 2.51 to 2.59", "W65": "Cl69 2.27, Cl68 2.40, Cl70 2.41, Cl66 2.43, Cu64 2.46, Cu49 2.69, Cu52 2.87, Cu61 3.14", "Cl67": "Cu55 2.27, Cu59 2.41, Cu60 2.42"}, "bader_charges_e": {"Cu60": 0.17, "W65": 1.51, "Cl67": -0.53, "sum over the atoms from the gas": -1.19}, "moments_muB": {"cell": 1.85, "Cu60": 0.0, "W65": 1.41, "Cl67": 0.0}, "work_function_eV": 5.37, "dipole_e_Å": -0.2, "other_bonds_since_the_reactants": "Cu49–W65, Cu49–Cl70, Cu52–W65, Cu52–Cl66, Cu55–Cl67, Cu59–Cl67, Cu61–W65, Cu61–Cl68 and 1 more formed"}]}, "structures": {"about": "Positions in Å of the reacting groups and the atoms that hold them, with the vacuum along +z. The slab is periodic in its plane, so two bonded atoms may be printed a cell apart. The minima and saddles are r²SCAN+rVV10's.", "the path's start": "Cu49 10.08 5.82 12.22; Cu52 11.34 3.62 12.19; Cu55 5.00 1.45 12.10; Cu59 7.54 1.43 12.19; Cu60 6.27 3.62 12.19; Cu61 7.53 5.83 12.22; Cu63 10.07 1.44 12.19; Cu64 8.81 3.66 11.97; W65 8.81 4.40 14.38; Cl66 10.58 2.62 14.28; Cl67 7.03 2.63 14.28; Cl68 7.11 6.10 14.52; Cl69 8.81 4.03 16.66; Cl70 10.52 6.08 14.51", "the saddle": "Cu49 10.08 5.83 12.22; Cu52 11.33 3.63 12.19; Cu55 5.02 1.45 12.18; Cu59 7.57 1.43 12.17; Cu60 6.27 3.65 12.16; Cu61 7.53 5.83 12.24; Cu63 10.07 1.44 12.20; Cu64 8.78 3.65 12.00; W65 8.78 4.31 14.39; Cl66 10.63 2.62 14.31; Cl67 6.38 2.22 14.07; Cl68 7.00 5.91 14.54; Cl69 8.34 3.47 16.47; Cl70 10.38 5.98 14.61", "the path's end": "Cu49 10.08 5.85 12.07; Cu52 11.33 3.63 12.24; Cu55 4.96 1.42 12.15; Cu59 7.57 1.45 12.21; Cu60 6.27 3.63 12.19; Cu61 7.54 5.80 12.28; Cu63 10.05 1.44 12.14; Cu64 8.86 3.63 12.09; W65 9.52 4.47 14.31; Cl66 11.82 3.71 14.53; Cl67 6.09 2.05 14.01; Cl68 7.39 5.53 14.62; Cl69 8.95 2.81 15.74; Cl70 10.44 6.70 14.36"}, "run_times": ["search for the step's paths with the learned potential PET-MAD and D3(BJ) (70 atoms): 1,867 s on 16 vCPUs (Intel Xeon).", "first guesses at the step's saddles with the learned potential PET-MAD and D3(BJ) (70 atoms): 356 s on 16 vCPUs (AMD EPYC).", "searches for saddles and their ends with a learned potential, and not DFT, 3 runs (70 atoms): 37 to 135 s each on one shared H100.", "turning groups about their bonds, with no energies: 2 s on 4 vCPUs (AMD EPYC).", "relaxations with a learned potential, and not DFT, 2 runs (70 atoms): 36 to 44 s each on one shared H100.", "checks of the proposed structures with the learned potential PET-MAD and D3(BJ), 2 runs (70 atoms): 14 to 106 s each on 8 vCPUs (AMD EPYC, Intel Xeon).", "r²SCAN+rVV10 relaxation in our DFT code, with the learned potential PET-MAD choosing the steps (64 atoms): 60 s on 16 vCPUs (AMD EPYC).", "r²SCAN+rVV10 single point in our DFT code, with a search for lower electronic states (64 atoms): 388 s on 16 vCPUs (AMD EPYC).", "r²SCAN+rVV10 relaxation of a molecule in our DFT code, with the learned potential PET-MAD choosing the steps (6 atoms): 114 s on 8 vCPUs (AMD EPYC).", "r²SCAN+rVV10 single point of a molecule in our DFT code, with a search for lower electronic states (6 atoms): 55 s on 8 vCPUs (AMD EPYC).", "r²SCAN+rVV10 search for saddles and their ends in our DFT code, with the learned potential PET-MAD choosing the steps (70 atoms): 7,895 s on 32 vCPUs (Intel Xeon).", "r²SCAN+rVV10 single point in our DFT code, with a search for lower electronic states, 11 runs (70 atoms): 238 to 748 s each on 32 vCPUs (AMD EPYC, AMD EPYC 9755, Intel Xeon).", "r²SCAN+rVV10 relaxation in our DFT code, with the learned potential PET-MAD choosing the steps, 8 runs (70 atoms): 290 to 894 s each on 32 vCPUs (AMD EPYC, Intel Xeon).", "search for the lowest product with the learned potential PET-MAD and D3(BJ) (70 atoms): 440 s on 16 vCPUs (AMD EPYC).", "rev-vdW-DF2 single point in our DFT code, with a search for lower electronic states (70 atoms): 207 s on 32 vCPUs (AMD EPYC 9755).", "RPBE single point in our DFT code, with a search for lower electronic states (70 atoms): 200 s on 32 vCPUs (AMD EPYC 9755).", "rev-vdW-DF2 single point of a molecule in our DFT code, with a search for lower electronic states (6 atoms): 60 s on 8 vCPUs (AMD EPYC).", "RPBE single point of a molecule in our DFT code, with a search for lower electronic states (6 atoms): 35 s on 8 vCPUs (AMD EPYC).", "rev-vdW-DF2 single point in our DFT code, with a search for lower electronic states (64 atoms): 186 s on 16 vCPUs (AMD EPYC).", "RPBE single point in our DFT code, with a search for lower electronic states (64 atoms): 213 s on 16 vCPUs (AMD EPYC).", "rev-vdW-DF2 single points on 3 structures in our DFT code, with a search for lower electronic states (70 atoms): 538 s on 32 vCPUs (AMD EPYC).", "RPBE single points on 3 structures in our DFT code, with a search for lower electronic states (70 atoms): 641 s on 32 vCPUs (Intel Xeon).", "r²SCAN+rVV10 force constants by finite differences in our DFT code, 3 runs (70 atoms): 1,504 to 2,139 s each on 32 vCPUs (AMD EPYC, AMD EPYC 9755).", "r²SCAN+rVV10 force constants by finite differences in our DFT code (6 atoms): 316 s on 8 vCPUs (AMD EPYC).", "r²SCAN+rVV10 force constants by finite differences in our DFT code (64 atoms): 154 s on 16 vCPUs (AMD EPYC)."]}